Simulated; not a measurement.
{"formula": "Ta2AlC", "space_group": "P6_3/mmc", "property": "the optical frequencies, with the atoms that move in each", "method": {"name": "lattice dynamics at Γ, starting from the crystal as relaxed in AM05", "program": "VASP 6.6.1", "run_in": "AM05", "as_run": ["VASP calculated the vibrations at Γ from displacements in AM05, for the relaxed crystal."], "in_general": "The harmonic frequencies at the zone centre of the primitive cell are calculated in the ground state's own method and magnetic order, for a metal or an insulator. They leave out the longitudinal shift, anharmonicity and the rest of the zone, so they can't show that a crystal is stable. Against 15 or more crystals' measurements, r²SCAN's and HSE06's highest frequency was typically 2 or 3% off, more if soft. Our DFT code gives the force constants, or VASP the forces on displaced atoms, from which our own scripts take them. The scripts impose the crystal's symmetry and the acoustic sum rule, and find the modes."}, "notes": ["VASP calculated the vibrations at Γ from displacements in AM05, for the relaxed crystal."], "values": {"lowest_optical_vibration_at_Γ_in_cm⁻¹": 65, "highest_vibration_at_Γ_without_the_longitudinal_shift_in_cm⁻¹": 687}, "structure": {"cell": {"a": 3.061, "c": 13.862}, "sites": [["Ta", "4f", "1/3", "2/3", 0.5897], ["Al", "2c", "1/3", "2/3", 0.25], ["C", "2a", 0, 0, 0]], "relaxed_in": "AM05", "starting_structure": "a calculated one from the Materials Project"}, "notes_on_the_results": {"notes": ["Optical vibrations at Γ in cm⁻¹, each with the element that has the largest share of its kinetic energy: 65 (×2, 97% Ta), 95 (97% Ta), 120 (×2, 87% Ta), 136 (×2, 100% Ta), 170 (94% Ta), 190 (×2, 93% Al), 191 (×2, 87% Al), 197 (100% Ta), 340 (94% Al), 355 (93% Al), 663 (97% C), 665 (97% C), 687 (×2, 97% C), 687 (×2, 97% C).", "Each element's frequency in cm⁻¹, if one of its atoms moved in every primitive cell, all in step, with the other atoms held, as a root mean square over sites and directions: Ta 147, Al 246 and C 669. That leaves out the forces between an atom and its own copies, the nearest 3.1 Å away, so an atom that moved alone could be far faster. The root mean square of all the frequencies at Γ, with the three acoustic ones as zero, is 371 cm⁻¹."]}, "run_times": {"this_calculation": ["VASP, AM05 forces in one displaced cell for Γ phonons, 5 runs (8 atoms, 1,024 k-points): 46 s to 3.1 min each on 16 vCPUs, summing to 12 min."]}}